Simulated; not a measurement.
{"formula": "CaSnI4", "space_group": "C2/m", "property": "orbital make-up of the electronic states", "method": {"name": "r²SCAN+rVV10, with Löwdin's projections of the states", "program": "our DFT code", "known_error": "In our tests on 61 crystals, our DFT code and VASP agreed within 0.05 eV on a centre and 1 point on a share nine times in ten, but another choice of orbitals often changes a share by 10 to 60% of itself, and typically moves a centre by 0.1 eV, or by 0.3 for an early metal's d and 0.7 for a metal's p."}, "notes": ["Our DFT code projects the states on free atoms' orbitals, made orthogonal by Löwdin's method, and our own script averages over energy, so counts and shares are approximate.", "A shell's centre is the mean energy of the middle 80% of its filled states, over all its element's atoms, and its marks are the means around their 10% and 90% points. Its count includes its share of the bonds, so a formally empty shell has one too.", "Energies are from the valence-band top, and states are counted down to −17 eV. A shell may have gaps between its marks, so its centre is a mean and needn't be a level. Weight in a distant band can pull a mark far out, and the centre too.", "The shares of the highest filled and the lowest empty state are means over any states that are degenerate with them. Those within 0.3 eV can differ, since a flatter band nearby can outweigh that state.", "The rest of the states lies in shells that aren't named, such as most elements' outer s, or in no orbital, as between the atoms. Most metals' empty p shells aren't projected on, so their neighbours' counts and shares take in part of that weight.", "The empty d shell of Ca is projected on for the shares, and not for the counts.", "The d shell of Ca is wide enough to take in part of the neighbours' states, so its weight in the filled states can be too high.", "These states are calculated without spin–orbit coupling, which would split I 5p and Sn 5p.", "The remaining notes are on the crystal's structure and ground state.", "The gap of a halide in r²SCAN+rVV10 is typically 25 to 35% too narrow, by our tests.", "With spin–orbit coupling a gap in r²SCAN+rVV10 is usually too narrow, so it needn't be nearer the real one than the gap without."], "structure": {"cell": {"a": 15.934, "b": 4.469, "c": 7.817, "beta": 119.06}, "sites": [["Ca", "2a", 0, 0, 0], ["Sn", "2d", 0, 0.5, 0.5], ["I", "4i", 0.1302, 0, 0.8022], ["I", "4i", 0.372, 0, 0.7097]], "relaxed_in": "r²SCAN+rVV10", "starting_structure": "a calculated one, made by putting other elements into a structure from the Materials Project or the Crystallography Open Database and relaxing it with the learned potential PET-OMat"}, "values": {"filled_shells": {"Sn 5s": {"electrons_per_atom": 2.0, "centre_eV": -5.44, "lower_mark_eV": -7.7, "upper_mark_eV": -0.4}, "Sn 5p": {"electrons_per_atom": 1.7, "centre_eV": null, "lower_mark_eV": null, "upper_mark_eV": -2.1}, "I 5p": {"electrons_per_atom": 5.4, "centre_eV": -2.16, "lower_mark_eV": -3.4, "upper_mark_eV": -1.1}}, "shares_within_0.3_eV_of_the_valence_band_top_percent": {"I 5p": 72, "Sn 5s": 24, "Ca 3d": 2, "Sn 5p": 1, "the rest": 1}, "shares_within_0.3_eV_of_the_conduction_band_bottom_percent": {"Sn 5p": 73, "I 5p": 14, "Ca 3d": 1, "the rest": 13}, "shares_of_the_highest_filled_state_percent": {"I 5p": 74, "Sn 5s": 24, "the rest": 2}, "shares_of_the_lowest_empty_state_percent": {"Sn 5p": 76, "I 5p": 10, "the rest": 14}}, "ground_state": {"method": "r²SCAN+rVV10", "program": "our DFT code", "energy_above_hull_meV_per_atom": 0, "magnetic_order": "none"}, "notes_on_the_results": {"notes": ["Part of Sn 5p lies far down, among the s bands, which pull its lower mark down to −11.4 eV, and can pull its centre too, which comes out at −3.77 eV, so neither is given as a value."]}, "run_times": {"this_property": ["Our DFT code, r²SCAN+rVV10 single point with density of states, 2 runs (6 atoms, 144 k-points, 1,352-point k-mesh for the density of states): 16 to 17 s each on 16 vCPUs (AMD EPYC).", "Of these, the runs added for the analysis of the shells (methods run: r²SCAN+rVV10) used 4.5 vCPU-minutes.", "Of these, the runs added for the analysis of the band edges (methods run: r²SCAN+rVV10) used 4.3 vCPU-minutes.", "A calculation may also rest on runs that weren't added for it."]}}